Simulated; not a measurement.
{"formula": "Ba6AsP2", "space_group": "C2/m", "property": "magnetic ground state among collinear orders", "method": {"name": "r²SCAN+rVV10", "program": "dft", "known_error": "On metals with no moment on V to Ni or in an f shell in our tests, it told rightly whether a magnet has a net moment or is an antiferromagnet in 4 of 7, gave moments to 7 of 18 that have no magnetic order, and made weak magnets' moments several times too large. Its competing phases and elements may have used any of our builds. Put on one zero, their energies agreed within 0.13 meV per atom in nine of ten, but about one magnetic run in fifty ended in another state."}, "notes": ["The moments are spins alone, and a site's is that within a sphere whose radius is about 0.4 of its atom's shortest bond.", "A label such as Ba2 counts that element's sites, in the structure's order."], "caution": "Some of these results are doubtful; see the notes after them.", "structure": {"cell": {"a": 20.663, "b": 4.704, "c": 9.394, "beta": 104.21}, "sites": [["Ba", "4i", 0.1611, 0, 0.1055], ["Ba", "4i", 0.1749, 0, 0.5693], ["Ba", "4i", 0.4918, 0, 0.7605], ["As", "2a", 0, 0, 0], ["P", "4i", 0.3334, 0, 0.6624]], "relaxed_in": "r²SCAN+rVV10", "starting_structure": "a calculated one from the Alexandria database"}, "values": {"magnetic_order": "ferromagnetic", "kind_of_order_is_decided_in_this_method": true, "net_moment_μB_per_formula_unit": 0.98, "magnetisation_T": 0.026, "site_moments_μB": {"Ba2": [0.05, -0.01], "Ba3": 0.03}, "spin_polarisation_at_fermi_level_percent": -17, "list_of_orders_from_another_structure_or_filling": [{"order": "parallel spins with another filling of the orbitals", "energy_meV_per_magnetic_atom": -21}, {"order": "parallel spins", "energy_meV_per_magnetic_atom": 0}, {"order": "no moments", "energy_meV_per_magnetic_atom": 40}]}, "ground_state": {"method": "r²SCAN+rVV10", "program": "dft", "energy_above_hull_meV_per_atom": 30}, "notes_on_the_results": {"notes": ["By their coarse meshes of k-points, the list's energies can be several meV off.", "The runs in the list of orders had another structure, spin state or filling of the orbitals than the ground state, so their energies don't measure the coupling of its spins.", "The polarisation is averaged over about 0.1 eV, and is negative since it favours the minority spin.", "DFT often gives a metal weak moments that the real one lacks, so this one's may not be real.", "This is the lowest state found from eight collinear starts. The list's distances and energies, per magnetic atom, are from rougher runs with fewer k-points, on the structure to which parallel spins first relaxed. The lowest of them is this state. The atoms that count as magnetic here are 1/3 of the Ba, all of the As and half of the P.", "Parallel spins gain 23 meV per magnetic atom by a distortion that changes the crystal's symmetry, to which an opposed start led. No other order was obtained there, so none is compared with it.", "A distortion to a lower symmetry shifts atoms by up to 0.06 Å, which is averaged out in the structure that is given.", "It isn't a half-metal: the majority spin has a gap of 0.21 eV, but the bands that touch have opposite spins.", "The ground state's bands, in r²SCAN+rVV10, touch or overlap only slightly, and that functional can close a real gap."]}}